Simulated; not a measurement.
{"material": "Fddd TiGe₂(111) on Fm-3m Pd(111)", "family": "joints between two conductors", "design": {"substrate": "Pd", "film": "TiGe2", "fit": 1}, "method": "One abrupt interface between two stoichiometric slabs in vacuum, at 0 K, with the film strained to the substrate. Indices are on the axes of each space group's standard setting. Each crystal was relaxed beforehand in r²SCAN+rVV10 in VASP. The learned potential PET-MAD ranked its faces and endings, and with D3 chose the arrangement, and but for magnetic metals and some other magnets set the film's thinning and inner displacements and each slab's far face, which DFT holds as they are. r²SCAN+rVV10 in our DFT code (PAW, 480 eV, dipole correction) relaxed up to 6 Å on each side of the interface, and the same atoms of each slab alone, for up to three pairs of endings. The values are those of the pair with the highest work of separation less the cost of its two cuts, which is the potential's less what the bare slabs gain in DFT.", "check_against_measurements": {"summary": "The works were compared with published values for 30 pairs. The 6 pairs of solid elements, whose values rest on estimated surface energies, were 0.27 J/m² off (root mean square), but the 24 of a metal on a carbide, nitride or boride, mostly measured as liquid drops and then raised by 28% (the median by which the solid metals' calculated surface energies exceed their liquids' measured surface tensions), were 1.3 J/m² too high on average, and their differences hardly beat predicting none (1.15 against 1.26 J/m²). The work functions of 41 faces, nearly all of elements, were 0.31 eV off, and 0.11 eV too low on average. Works between other compounds, and the distance, are unchecked. About a fifth of the library was added after this comparison: most of its magnets, ordered alloys and semimetals, every crystal of over 24 atoms, and those with Pr, Nd or a noble gas.", "properties": {"work of separation": {"bar": "missed, with an error in a change of 1.18 J/m², against a bar of 0.45 and 1.44 for predicting no change", "least_change_taken_as_resolved": "1.45 J/m²"}, "contact potential": {"bar": "missed, with an error in a change of 0.41 eV, against a bar of 0.30 and 0.82 for predicting no change", "least_change_taken_as_resolved": "0.45 eV"}}}, "warnings": ["Nothing tests how far the two crystals would react in time, or whether this interface could be grown. Other faces, endings or oxygen contents can give very different values."], "substrate": {"formula": "Pd", "space_group": "Fm-3m", "lattice_lengths_A": [3.897, 3.897, 3.897], "face": "(111)", "cells_in_the_ending": 1, "outer_planes_before_relaxing": "Pd, Pd at 2.3 Å", "bare_work_function_eV": 5.33}, "film": {"formula": "TiGe2", "space_group": "Fddd", "lattice_lengths_A": [5.016, 8.589, 8.74], "face": "(111)", "cells_in_the_ending": 1, "outer_planes_before_relaxing": "Ge, Ge at 1.0 Å, Ti at 1.3 Å, Ti at 2.3 Å", "on_the_relaxed_bare_face": "each element's outermost atom lies at a depth of 0.0 Å for Ge and 1.2 Å for Ti", "note": "The lattice lengths are the unstrained crystal's, and the bare levels the strained film's.", "bare_work_function_eV": 4.47}, "fit": "2 cells of TiGe₂(111) on 7 of Pd(111), with [1-10] along [1-21], in 46.0 Å² and 78 atoms; the film is strained by −1.1% and −4.0% in the plane and +1.5% along its normal", "values": {"work_of_separation_J_per_m2": 3.37, "shortest_distance_across_A": 2.32, "contact_potential_eV": -0.86}, "standard_errors": {}, "definitions": {"work_of_separation_J_per_m2": "The energy to part the interface into two relaxed slabs, with the film still strained.", "shortest_distance_across_A": "The shortest distance between an atom of the substrate and one of the film.", "contact_potential_eV": "The film's work function less the substrate's, on the bare faces that join."}, "search": ["the learned potential PET-MAD, with D3's dispersion, relaxed 32 placings, and has a work of separation of 3.55 J/m² for this one", "TiGe₂ ends, before relaxing and in one cell of its face, in Ge, Ge at 1.0 Å, Ti at 1.3 Å, Ti at 2.3 Å"], "other_endings": [], "bonding": "shortest distance across 2.32 Å (Ge–Pd, the film's atom first); contacts within 1.17 times their covalent radii and 0.7 Å of both atoms' shortest: Ge–Pd 23.9 per nm² at 2.32–2.58 Å, Ti–Pd 4.3 per nm² at 2.97–3.01 Å", "structure": {"cell_A": [[0.0, 4.773, 0.0], [-9.645, -2.387, 0.0], [0.0, 0.0, 38.4]], "symbols": "Pd Pd Pd Pd Pd Pd Pd Pd Pd Pd Pd Pd Pd Pd Pd Pd Pd Pd Pd Pd Pd Pd Pd Pd Pd Pd Pd Pd Pd Pd Pd Pd Pd Pd Pd Pd Pd Pd Pd Pd Pd Pd Ge Ge Ti Ti Ge Ge Ge Ge Ti Ti Ge Ge Ge Ge Ti Ti Ge Ge Ge Ge Ti Ti Ge Ge Ge Ge Ti Ti Ge Ge Ge Ge Ti Ti Ge Ge", "substrate_atoms": 42, "positions_from_the_learned_potential_A": [[-6.89, 0.8, 7.23], [-8.27, 1.59, 9.48], [0.0, 4.77, 11.71], [-6.9, 0.78, 13.94], [-8.3, 1.55, 16.23], [-8.3, 0.0, 18.75], [-4.13, 0.8, 7.23], [-5.51, 1.59, 9.48], [-6.89, 2.39, 11.71], [-4.13, 0.81, 13.92], [-5.52, 1.59, 16.13], [-5.47, 0.03, 18.46], [-5.51, 3.18, 7.23], [-6.89, -0.8, 9.48], [-8.27, -0.0, 11.71], [-5.52, 3.19, 13.93], [-6.9, -0.79, 16.23], [-6.91, 2.29, 18.36], [-1.38, 0.8, 7.23], [-2.75, 1.59, 9.48], [-4.13, 2.39, 11.71], [-1.36, 0.79, 13.94], [-2.74, 1.6, 16.14], [-2.71, 0.07, 18.47], [-2.75, 3.18, 7.23], [-4.13, -0.8, 9.48], [-5.51, -0.0, 11.71], [-2.75, 3.19, 13.93], [-4.13, -0.77, 16.15], [-4.17, 2.42, 18.35], [-8.26, -1.59, 7.23], [-9.64, -0.8, 9.48], [-1.38, 2.39, 11.71], [-8.26, -1.61, 13.95], [-9.6, -0.83, 16.23], [-0.02, 0.01, 18.59], [-9.64, 0.8, 7.23], [-1.38, 3.97, 9.48], [-2.76, -0.0, 11.71], [-9.64, 0.78, 13.95], [-1.37, 3.99, 16.19], [-1.3, 2.37, 18.38], [-4.76, 1.31, 31.17], [-6.89, -0.07, 30.49], [-4.56, 3.63, 30.04], [-2.59, 1.23, 29.17], [-5.17, 1.22, 28.69], [-3.19, 3.65, 27.84], [-5.78, -1.17, 27.49], [-3.82, 1.26, 26.48], [-6.39, 1.24, 26.16], [-4.49, 3.65, 25.24], [-7.04, -1.1, 24.82], [-5.19, 1.29, 23.91], [-2.94, 0.07, 23.48], [-5.68, -1.05, 22.57], [-3.49, 2.44, 22.41], [-6.45, 1.32, 21.35], [-4.1, 0.83, 20.39], [-6.65, -1.09, 20.2], [-9.59, -2.27, 31.17], [-2.07, 3.51, 30.49], [-9.38, 0.05, 30.04], [-7.41, 2.42, 29.17], [-0.35, 0.03, 28.69], [-8.01, 0.07, 27.84], [-0.96, 2.41, 27.49], [-8.65, 2.46, 26.48], [-1.57, 0.05, 26.16], [-9.31, 0.1, 25.22], [-2.2, 2.48, 24.83], [-0.35, 0.18, 23.87], [-7.79, 1.3, 23.52], [-0.9, 2.6, 22.44], [-8.32, -1.06, 22.25], [-1.57, 0.35, 21.25], [-8.98, 1.45, 20.73], [-2.66, 3.06, 20.13]], "relaxed_positions_A": [[-6.89, 0.8, 7.23], [-8.27, 1.59, 9.48], [0.0, 4.77, 11.71], [-6.91, 0.77, 13.95], [-8.31, 1.53, 16.23], [-8.35, -0.03, 18.78], [-4.13, 0.8, 7.23], [-5.51, 1.59, 9.48], [-6.89, 2.39, 11.71], [-4.14, 0.8, 13.92], [-5.53, 1.58, 16.13], [-5.51, -0.01, 18.49], [-5.51, 3.18, 7.23], [-6.89, -0.8, 9.48], [-8.27, 0.0, 11.71], [-5.53, 3.19, 13.94], [-6.91, -0.81, 16.23], [-6.94, 2.26, 18.38], [-1.38, 0.8, 7.23], [-2.75, 1.59, 9.48], [-4.13, 2.39, 11.71], [-1.37, 0.78, 13.96], [-2.75, 1.58, 16.15], [-2.73, 0.05, 18.48], [-2.75, 3.18, 7.23], [-4.13, -0.8, 9.48], [-5.51, 0.0, 11.71], [-2.76, 3.18, 13.94], [-4.15, -0.78, 16.17], [-4.2, 2.39, 18.37], [-8.26, -1.59, 7.23], [-9.64, -0.8, 9.48], [-1.38, 2.39, 11.71], [-8.27, -1.62, 13.97], [-9.61, -0.86, 16.26], [-0.05, -0.01, 18.64], [-9.64, 0.8, 7.23], [-1.38, 3.97, 9.48], [-2.76, 0.0, 11.71], [-9.65, 0.76, 13.97], [-1.39, 3.96, 16.2], [-1.34, 2.35, 18.4], [-4.77, 1.34, 31.22], [-6.9, -0.03, 30.53], [-4.57, 3.66, 30.08], [-2.6, 1.26, 29.21], [-5.18, 1.25, 28.73], [-3.2, 3.68, 27.88], [-5.8, -1.14, 27.53], [-3.83, 1.3, 26.52], [-6.41, 1.28, 26.2], [-4.49, 3.7, 25.27], [-7.04, -1.07, 24.83], [-5.18, 1.34, 23.94], [-2.92, 0.12, 23.49], [-5.65, -1.01, 22.56], [-3.47, 2.47, 22.45], [-6.46, 1.34, 21.35], [-4.12, 0.82, 20.42], [-6.73, -1.09, 20.21], [-9.6, -2.24, 31.22], [-2.08, 3.55, 30.53], [-9.39, 0.08, 30.08], [-7.43, 2.46, 29.21], [-0.36, 0.06, 28.73], [-8.02, 0.1, 27.88], [-0.97, 2.44, 27.53], [-8.66, 2.49, 26.52], [-1.58, 0.08, 26.2], [-9.31, 0.14, 25.25], [-2.21, 2.51, 24.86], [-0.33, 0.2, 23.92], [-7.77, 1.33, 23.54], [-0.9, 2.61, 22.47], [-8.31, -1.04, 22.3], [-1.57, 0.38, 21.2], [-8.98, 1.42, 20.76], [-2.69, 3.04, 20.16]], "largest_force_eV_per_A": 0.02}, "run_times": ["structure search with the learned potential PET-MAD and D3 (78 atoms): 109 s on 16 vCPUs (AMD EPYC).", "r²SCAN+rVV10 relaxation of a slab in our DFT code, 3 runs (36 to 78 atoms): 37 to 277 s each on 16 vCPUs (Intel Xeon).", "r²SCAN+rVV10 single point of a slab in our DFT code, 3 runs (36 to 78 atoms): 49 to 288 s each on 16 vCPUs (Intel Xeon)."]}